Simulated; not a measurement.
{"formula": "BaNdCuO2(BO3)", "space_group": "P4bm", "property": "refractive index and optical absorption", "method": {"name": "r²SCAN by independent particles, moved to HSE06's gap, without excitons, local fields, phonons or spin–orbit coupling", "program": "our DFT code", "known_error": "We have no test on magnets or with 4f electrons held in the core, and in our tests on 54 other crystals with direct gaps over 1.2 eV, it missed the refractive index measured below the gap by 3% on average."}, "notes": ["The onsets share the error of HSE06's gap. In our tests on nine magnetic oxides of copper, HSE06's gap was always wider than the measured one, by 1.4 eV on average.", "The remaining notes are on the crystal's structure and ground state.", "Nd is calculated as trivalent, with its 4f electrons held in the core, so their moment and levels are left out. Its PAW file is pslibrary's, regenerated with an added f projector that was set by agreement with VASP.", "r²SCAN can choose the wrong magnetic order, or give one to a crystal that really has none."], "caution": "The crystal's structure or ground state is in some doubt; see the notes after the results.", "values": {"refractive_index_at_long_wavelengths": 2.03, "electronic_permittivity": 4.11, "refractive_index_at_589_nm": 2.11, "refractive_index_at_589_nm_by_polarisation": {"across c": 2.22, "along c": 1.87}, "birefringence_at_long_wavelengths": 0.257, "birefringence_at_589_nm": 0.35, "abbe_number": 14, "onset_of_direct_absorption_at_1_per_μm_eV": 3.65, "onset_above_band_gap_eV": 0.81, "onset_of_direct_absorption_at_10_per_μm_eV": 3.67, "direct_absorption_at_589_nm_per_μm": 0, "efficiency_of_an_ideal_solar_cell_0.5_μm_thick_by_direct_absorption_percent": 0.5}, "structure": {"cell": {"a": 5.519, "c": 7.502}, "sites": [["Ba", "2a", 0, 0, 0], ["Nd", "2a", 0, 0, 0.4936], ["Cu", "2b", 0.5, 0, 0.2706], ["B", "2b", 0.5, 0, 0.7592], ["O", "2b", 0.5, 0, 0.9438], ["O", "4c", 0.1553, 0.6553, 0.6711], ["O", "4c", 0.2524, 0.7524, 0.287]], "relaxed_in": "r²SCAN", "starting_structure": "a calculated one from the Materials Project"}, "ground_state": {"method": "r²SCAN", "program": "our DFT code", "energy_above_hull_meV_per_atom": 0, "magnetic_order_without_4f_moments": "antiferromagnetic"}, "notes_on_the_results": {"notes": ["Every transition is moved up by 2.32 eV, which makes the least direct gap 3.65 eV, as in HSE06. The band gap in HSE06 is 2.84 eV, and without phonons nothing is absorbed between the two.", "The transition across r²SCAN's least direct gap, at A, is forbidden or nearly so: its Kane energy 2|p|²/m is under 0.01 eV. No transition at that point up to 3.0 eV higher has a mean Kane energy of 1 eV. But absorption is strong just above that gap, so the transition across the least direct gap doesn't describe the edge.", "Some polarisation reaches 1 per μm at 3.65 eV, and at 5.22 eV all of them do, a spread of 1.58 eV. By axis, it is first reached at 3.65 eV across c and 5.22 eV along c.", "Up to 11 eV, the mean ε₂, smoothed, has peaks of 8.4 at 3.8 eV and 0.87 at 5.6 eV.", "Sunlight (AM1.5G) offers 2.8 mA/cm² above the band gap of 2.84 eV, of which a film 500 nm thick on a mirror, with no reflection at its front, absorbs 0.2 by direct transitions. With only the radiative loss of a perfect absorber with that gap, a film's efficiency would be 0.5%. With so indirect a gap a real film also absorbs with a phonon's help, as silicon does, and could be far more efficient. That is as uncertain as the absorption near the edge.", "The shift exceeds the gap that it corrects, so the strength of the absorption near the edge is uncertain. Where that absorption is strong, the index is uncertain too, even at long wavelengths. In a magnet one shift for all transitions is crude, and those within an ion's own shell, which colour many such crystals, are missing. Local fields, which are strong in a molecule or a molecular ion, would lower the index most along its bonds, and can halve the birefringence. The 4f electrons of Nd are held in the core, so every transition from or to them is missing, and the real crystal can absorb light below these onsets.", "The remaining notes are on the crystal's structure and ground state.", "Without a U, the gap in r²SCAN of a compound with moments on an open d shell can be several times too narrow."]}, "run_times": {"this_property": ["Our DFT code, HSE06 single point with band energies (18 atoms, 32 k-points, bands at 1 k-point, spin-polarised): 2.9 min on 16 vCPUs (AMD EPYC).", "Our DFT code, r²SCAN single point with independent-particle optics, 2 runs (18 atoms, 245 k-points, spin-polarised): 50 s (1 k-point for the optics, 44 empty bands) and 9.8 min (71 empty bands) on 16 vCPUs (AMD EPYC).", "Together these used 3.6 vCPU-hours."]}}